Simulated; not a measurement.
{"formula": "Sc6BiP2Te3", "space_group": "C2/m", "property": "orbital make-up of the electronic states", "method": {"name": "r²SCAN, with Löwdin's projections of the states", "program": "our DFT code", "known_error": "In our tests on 61 crystals, our DFT code and VASP agreed within 0.05 eV on a centre and 1 point on a share nine times in ten, but another choice of orbitals often changes a share by 10 to 60% of itself, and typically moves a centre by 0.1 eV, or by 0.3 for an early metal's d and 0.7 for a metal's p."}, "notes": ["Our DFT code projects the states on free atoms' orbitals, made orthogonal by Löwdin's method, and our own script averages over energy, so counts and shares are approximate.", "A shell's centre is the mean energy of the middle 80% of its filled states, over all its element's atoms, and its marks are the means around their 10% and 90% points. Its count includes its share of the bonds, so a formally empty shell has one too.", "Energies are from the Fermi level, and states are counted down to −17 eV. A shell may have gaps between its marks, so its centre is a mean and needn't be a level. Weight in a distant band can pull a mark far out, and the centre too.", "Densities of states are of both spins, and are converged to about 5%, except beside narrow peaks and in dips. Those at the Fermi level are averaged over about 0.1 eV, so beside a steep edge they take in its tail.", "The rest of the states lies in shells that aren't named, such as most elements' outer s, or in no orbital, as between the atoms. Most metals' empty p shells aren't projected on, so their neighbours' counts and shares take in part of that weight.", "The d shell of Sc is wide enough to take in part of the neighbours' states, so its weight in the filled states and at the Fermi level can be too high.", "These states are calculated without spin–orbit coupling, which would split Bi 6p and Te 5p."], "structure": {"cell": {"a": 17.741, "b": 3.993, "c": 8.183, "beta": 104.05}, "sites": [["Sc", "4i", 0.1728, 0, 0.1291], ["Sc", "4i", 0.1786, 0, 0.5635], ["Sc", "4i", 0.4803, 0, 0.7386], ["Bi", "2a", 0, 0, 0], ["P", "4i", 0.3298, 0, 0.659], ["Te", "2c", 0, 0, 0.5], ["Te", "4i", 0.3389, 0, 0.1647]], "relaxed_in": "r²SCAN", "starting_structure": "a calculated one from the Alexandria database"}, "values": {"filled_shells": {"Sc 3d": {"electrons_per_atom": 1.9, "centre_eV": -2.73, "lower_mark_eV": null, "upper_mark_eV": -0.3}, "Bi 6s": {"electrons_per_atom": 1.6, "centre_eV": -11.4, "lower_mark_eV": -11.9, "upper_mark_eV": -10.3}, "Bi 6p": {"electrons_per_atom": 4.0, "centre_eV": -2.79, "lower_mark_eV": -5.0, "upper_mark_eV": -1.5}, "P 3p": {"electrons_per_atom": 4.1, "centre_eV": -3.56, "lower_mark_eV": -5.0, "upper_mark_eV": -2.6}, "Te 5s": {"electrons_per_atom": 1.7, "centre_eV": -12.23, "lower_mark_eV": -12.9, "upper_mark_eV": -11.0}, "Te 5p": {"electrons_per_atom": 4.7, "centre_eV": -3.86, "lower_mark_eV": -5.4, "upper_mark_eV": -2.3}}, "states_at_the_fermi_level_per_eV_per_atom": 0.34, "mean_states_per_eV_per_atom_in_ranges_from_the_fermi_level": {"−1.5 to 0 eV": 0.22, "−0.3 to 0 eV": 0.43, "0 to 0.3 eV": 0.34, "0 to 1.5 eV": 0.89}, "shares_at_the_fermi_level_percent": {"Sc 3d": 86, "Te 5p": 4, "Bi 6p": 2, "P 3p": 1, "the rest": 6}, "states_at_the_fermi_level_per_eV_per_atom_of_its_element": {"Sc 3d": 0.59, "Bi 6s": 0.004, "Bi 6p": 0.077, "P 3p": 0.026, "Te 5s": 0.002, "Te 5p": 0.053}}, "ground_state": {"method": "r²SCAN", "program": "our DFT code", "energy_above_hull_meV_per_atom": 49, "magnetic_order": "none"}, "notes_on_the_results": {"notes": ["Part of Sc 3d lies far down, among the s bands, which pull its lower mark down to −7.3 eV, so that isn't given as a value.", "Within 1.5 eV of the Fermi level the density of states, per eV and atom and averaged over about 0.1 eV, is highest (1.88) at the upper end of that range. Within 1.5 eV of the Fermi level it is lowest (0.093) at −1.00 eV."]}, "run_times": {"this_property": ["Our DFT code, r²SCAN single point with density of states (12 atoms, 405 k-points, 2,601-point k-mesh for the density of states): 3.0 min on 16 vCPUs (Intel Xeon)."]}}